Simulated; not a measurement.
{"formula": "C8H10O8", "space_group": "P2_1/c", "property": "electric field gradients and quadrupole couplings", "method": {"name": "r²SCAN+rVV10", "program": "dft", "known_error": "In our tests on 74 crystals, 83 quadrupole couplings of various elements lay typically 10% from the measured ones, and within 25% four times in five, though small ones can be far off."}, "notes": ["The gradients are for atoms at rest. Vzz is the tensor's principal value of largest size. A coupling is the size of eQVzz/h, for the isotope's tabulated quadrupole moment Q (Stone, IAEA, INDC(NDS)-0833, 2021). A site's number counts its element's sites in the structure's order.", "Our tests had no ²H. Where water or a CH₃, NH₃ or NH₄ group turns, a measured coupling is an average, and can be far smaller.", "The remaining notes are on the crystal's structure and ground state.", "In a crystal of molecules, the gap in r²SCAN+rVV10 was typically 35 to 45% narrower than by G₀W₀ in our tests."], "values": {"sites": {"C1": {"Vzz_1e21_V_per_m2": -3.23, "asymmetry": 0.08}, "C2": {"Vzz_1e21_V_per_m2": 1.47, "asymmetry": 0.72}, "C3": {"Vzz_1e21_V_per_m2": 2.33, "asymmetry": 0.09}, "C4": {"Vzz_1e21_V_per_m2": 3.55, "asymmetry": 0.68}, "H1": {"Vzz_1e21_V_per_m2": 2.9, "asymmetry": 0.17, "isotope": "2H", "quadrupole_coupling_size_MHz": 0.2, "highest_NQR_line_MHz": 0.159}, "H2": {"Vzz_1e21_V_per_m2": 2.85, "asymmetry": 0.07, "isotope": "2H", "quadrupole_coupling_size_MHz": 0.197, "highest_NQR_line_MHz": 0.151}, "H3": {"Vzz_1e21_V_per_m2": 3.55, "asymmetry": 0.11, "isotope": "2H", "quadrupole_coupling_size_MHz": 0.246, "highest_NQR_line_MHz": 0.191}, "H4": {"Vzz_1e21_V_per_m2": 3.49, "asymmetry": 0.12, "isotope": "2H", "quadrupole_coupling_size_MHz": 0.241, "highest_NQR_line_MHz": 0.188}, "H5": {"Vzz_1e21_V_per_m2": 1.59, "asymmetry": 0.23, "isotope": "2H", "quadrupole_coupling_size_MHz": 0.11, "highest_NQR_line_MHz": 0.089}, "O1": {"Vzz_1e21_V_per_m2": 14.2, "asymmetry": 0.77, "Vzz_axis": "at 53° to the line to its nearest atom, an H", "isotope": "17O", "quadrupole_coupling_size_MHz": 8.78, "highest_NQR_line_MHz": 2.42}, "O2": {"Vzz_1e21_V_per_m2": -12.6, "asymmetry": 0.51, "Vzz_axis": "at 89° to its shortest bond (to C)", "isotope": "17O", "quadrupole_coupling_size_MHz": 7.79, "highest_NQR_line_MHz": 2.23}, "O3": {"Vzz_1e21_V_per_m2": -13.2, "asymmetry": 0.76, "Vzz_axis": "at 85° to the line to its nearest atom, an H", "isotope": "17O", "quadrupole_coupling_size_MHz": 8.17, "highest_NQR_line_MHz": 2.25}, "O4": {"Vzz_1e21_V_per_m2": 12.1, "asymmetry": 0.03, "Vzz_axis": "at 49° to the line to its nearest atom, an H", "isotope": "17O", "quadrupole_coupling_size_MHz": 7.49, "highest_NQR_line_MHz": 2.25}}}, "structure": {"cell": {"a": 5.125, "b": 17.166, "c": 5.217, "beta": 105.05}, "sites": [["C", "4e", -0.0019, 0.0773, 0.4128], ["C", "4e", 0.148, 0.5558, 0.9033], ["C", "4e", 0.1439, 0.0213, 0.3179], ["C", "4e", 0.3057, 0.6148, 0.8042], ["H", "4e", 0.1079, 0.683, 0.08], ["H", "4e", 0.2575, 0.0371, 0.1773], ["H", "4e", 0.2082, 0.1892, 0.1313], ["H", "4e", 0.4351, 0.2435, 0.0771], ["H", "4e", 0.5399, 0.636, 0.5778], ["O", "4e", 0.0021, 0.1514, 0.3275], ["O", "4e", 0.3087, 0.6841, 0.8765], ["O", "4e", 0.3133, 0.2005, 0.0041], ["O", "4e", 0.4398, 0.5899, 0.6406]], "relaxed_in": "r²SCAN+rVV10", "starting_structure": "a measured one from the Crystallography Open Database"}, "ground_state": {"method": "r²SCAN+rVV10", "program": "dft", "energy_above_hull_meV_per_atom": 106, "magnetic_order": "none"}, "notes_on_the_results": {"notes": ["By Löwdin's projections, O1's p orbital along the axis of Vzz holds 1.35 electrons, and the two across it 1.75 each on average; O2's p orbital along the axis of Vzz holds 1.80 electrons, and the two across it 1.50 each on average; O3's p orbital along the axis of Vzz holds 1.93 electrons, and the two across it 1.57 each on average. These counts move charge from anions to cations, so they compare only between sites with like neighbours, and to about 0.03 electron. In our tests such counts followed large changes of a gradient, but not always those of about 10%.", "The remaining notes are on the crystal's structure and ground state.", "Its volume ends 9% smaller than in the measured structure from which it began. The calculation leaves out thermal and zero-point expansion."]}, "run_times": {"this_property": ["r²SCAN+rVV10 single point with electric field gradients (52 atoms, 96 k-points): 19 s on 16 vCPUs (Intel Xeon).", "r²SCAN+rVV10 single point (52 atoms, 96 k-points): 37 s on 16 vCPUs (Intel Xeon).", "Together these used 15 vCPU-minutes."]}}